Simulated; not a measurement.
{"formula": "BeZnGe2As4", "space_group": "I-4", "property": "core-level binding energy in X-ray photoemission", "of": {"line": "Zn 2p3/2"}, "method": {"name": "HSE06 without the valence electrons' spin–orbit coupling, with a core electron taken out of one atom in a supercell of 64 atoms, and the valence electrons relaxed (ΔSCF)", "program": "dft", "known_error": "In our tests without moments, this calculation in HSE06 put 15 measured lines of elements past Ti too low by 0.4 to 2.8 eV, so only differences between one element's crystals should be set against measurements."}, "notes": ["The hole leaves the supercell charged. The DFT code adds 0.15 eV for its periodic images, with the electrons' permittivity of 12.1 to 12.3 that it gives in r²SCAN.", "Counted from the valence band's top, an energy tells as much of that top as of the atom's charge, and a spectrum that is counted from the Fermi level would lie higher.", "The energies are the calculation's own, with no measured line to set their scale. In the supercell, the DFT code's search for a lower state of the electrons was off. Satellites, vibrations and surfaces are left out."], "structure": {"cell": {"a": 5.53, "c": 11.049}, "sites": [["Be", "2a", 0, 0, 0], ["Zn", "2c", 0, 0.5, 0.25], ["Ge", "2b", 0, 0, 0.5], ["Ge", "2d", 0, 0.5, 0.75], ["As", "8g", 0.2363, 0.2369, 0.12]], "relaxed_in": "r²SCAN", "starting_structure": "a calculated one from the Open Quantum Materials Database"}, "values": {"binding_energy_from_the_valence_band_top_eV": 1018.55, "counted_from": "the valence band's top"}, "ground_state": {"method": "r²SCAN", "program": "dft", "energy_above_hull_meV_per_atom": 9, "magnetic_order": "none"}, "notes_on_the_results": {"notes": ["The same calculation in plain r²SCAN gives 1024.08 eV. Part of that difference is the core's own, and alike in all of the element's crystals.", "The remaining notes are on the crystal's structure and ground state.", "At its size, the gap in r²SCAN is typically 20 to 40% too narrow, by our tests, and can be under half the real one."]}, "run_times": {"this_property": ["HSE06 single point (8 atoms, 72 k-points): 22 s on 16 vCPUs (AMD EPYC).", "r²SCAN DFPT permittivity and Born charges with their ground state (8 atoms, 200 k-points, 10×10×10 k-mesh for the density and further k-points of its own for the field's response): 89 s on 16 vCPUs (AMD EPYC).", "pydefect, image-charge correction: 1 s on 4 vCPUs (Intel Xeon).", "HSE06 ΔSCF core-level binding energy from a ground state and a spin-polarised core-hole run (64 atoms, 9 k-points): 45 min on 32 vCPUs (Intel Xeon).", "r²SCAN single point (8 atoms, 72 k-points): 9 s on 4 vCPUs (AMD EPYC).", "r²SCAN ΔSCF core-level binding energy from a ground state and a spin-polarised core-hole run (64 atoms, 9 k-points): 2.1 min on 16 vCPUs (AMD EPYC).", "Together these used 25 vCPU-hours."]}}